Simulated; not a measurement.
{"material": "amorphous Ge₄₁Si₂₅Se₂₉S₅", "nominal_atomic_percent": {"Ge": 41.0, "S": 5.0, "Se": 29.0, "Si": 25.0}, "how_its_cells_were_made": "A learned potential (a NEP) cooled 6 melts of about 100 atoms (starting temperature 1200 K) at 0.7 K/ps, under 0.3 GPa, and another, PET-MAD, annealed them. VASP, in r²SCAN+rVV10 without spin, then relaxed each glass's atoms and volume at 0 K. The melts were cooled under a load, which was chosen to bring six trial glasses near their measured densities. So fast a quench leaves more disorder than a real glass has, and the composition may really crystallise or unmix.", "cell": "Number 5 of 6. One cell's values scatter about the glass's.", "atoms_in_the_cell": {"Ge": 41, "S": 5, "Se": 29, "Si": 25}, "structure": {"method": "A learned potential's quench, last relaxed in r²SCAN+rVV10 by our DFT code.", "cubic_cell_side_angstrom": 13.472, "positions_angstrom": {"Ge": [[0.93, 3.99, 11.57], [5.56, 9.42, 11.6], [10.66, 1.52, 1.66], [10.19, 8.31, 4.63], [11.95, 13.3, 6.47], [2.16, 7.54, 11.87], [3.39, 2.18, 7.51], [2.35, 6.98, 0.79], [11.69, 9.33, 13.18], [2.55, 4.52, 1.35], [10.0, 9.84, 1.4], [3.55, 4.18, 3.8], [2.15, 8.74, 6.83], [6.38, 7.19, 5.01], [1.81, 0.39, 8.04], [12.04, 3.46, 1.0], [9.82, 5.99, 13.38], [3.34, 8.72, 4.19], [10.96, 10.92, 11.43], [6.56, 11.69, 1.76], [0.0, 0.44, 9.66], [7.86, 9.0, 4.25], [8.69, 11.66, 0.54], [7.88, 8.61, 1.8], [0.43, 1.05, 3.99], [3.39, 4.1, 11.25], [7.47, 1.43, 3.5], [11.28, 10.15, 3.5], [10.7, 3.97, 12.36], [5.76, 9.5, 0.7], [8.42, 13.11, 4.92], [1.87, 10.7, 3.6], [2.24, 1.8, 2.46], [5.23, 2.21, 4.31], [12.16, 6.93, 0.01], [4.68, 10.63, 4.98], [6.96, 11.26, 4.22], [5.19, 6.06, 3.18], [4.21, 8.05, 2.02], [3.47, 12.78, 5.26], [9.95, 6.07, 3.65]], "S": [[9.81, 4.84, 8.55], [6.76, 4.95, 1.9], [12.52, 6.48, 9.71], [3.31, 12.27, 8.79], [6.16, 13.38, 11.09]], "Se": [[0.04, 10.66, 0.51], [1.1, 9.22, 9.11], [8.26, 5.47, 5.51], [7.48, 11.6, 8.2], [9.23, 2.92, 2.91], [12.0, 13.29, 2.85], [4.6, 9.72, 7.42], [4.13, 0.25, 3.08], [1.28, 0.94, 0.36], [11.08, 7.77, 6.79], [8.45, 10.69, 11.67], [5.87, 4.51, 8.33], [8.02, 1.78, 8.45], [10.88, 1.99, 6.1], [7.28, 3.39, 11.58], [11.23, 10.86, 9.09], [4.27, 3.55, 13.4], [6.82, 0.74, 1.24], [0.32, 3.88, 6.57], [5.77, 6.99, 12.19], [11.21, 13.22, 12.11], [3.03, 9.92, 11.97], [7.8, 8.06, 8.31], [0.77, 12.34, 11.28], [9.3, 7.16, 11.32], [0.21, 5.97, 3.64], [0.64, 10.8, 5.83], [12.91, 2.72, 10.14], [2.37, 5.97, 7.85]], "Si": [[9.72, 0.58, 10.24], [7.94, 12.52, 10.26], [10.7, 5.59, 10.38], [5.76, 7.72, 7.28], [4.02, 6.41, 10.9], [12.61, 2.88, 4.88], [9.16, 2.15, 11.92], [4.5, 2.97, 9.42], [0.81, 3.16, 0.31], [13.47, 9.62, 2.55], [5.0, 0.85, 6.34], [7.18, 0.11, 7.01], [11.89, 4.56, 3.28], [10.73, 12.26, 4.64], [2.12, 10.99, 10.03], [2.62, 4.2, 6.24], [4.51, 6.3, 8.62], [9.25, 6.54, 7.37], [11.35, 13.13, 8.77], [9.09, 0.5, 0.17], [6.38, 1.84, 10.16], [8.39, 6.3, 1.79], [0.98, 13.1, 5.93], [0.22, 7.38, 1.82], [0.08, 6.29, 11.58]]}}, "density": {"method": "The volume that VASP's r²SCAN+rVV10 gave after the learned potential's quench.", "known_error": "It was about 4% under the measured density in 32 chalcogenide glasses and films.", "g_per_cm3": 4.16}, "thermal_conductivity": {"method": "Calculated by the harmonic theory of Allen and Feldman, in r²SCAN+rVV10 without spin, by our plane-wave PAW DFT code. That relaxed the cell's atoms again at its volume, to 0.003 eV/Å, and found its force constants by perturbation theory, at 300 eV and Γ. They were interpolated to 4×4×4 wavevectors. The long-ranged forces of the Born charges are left out in this cell, where the filled and empty levels at that k-point, which may be a defect's, lie within 0.5 eV, and the levels there are smeared by 0.05 eV. A mode's diffusivity sums its couplings to the others by the heat flux, and we gave that sum's delta function a Gaussian's standard deviation of 0.57 meV, which is four spacings of the lower half of the modes. The modes have Bose–Einstein statistics, and the structure is frozen at every temperature. Anharmonicity, the long free paths of sound waves, any electrons' heat and a film's interfaces are left out.", "known_error": "It usually reads low, and it failed its check on changes. For about 35 chalcogenide glasses and films at room temperature, it gave a median of about 0.75 of the measured value, and 0.6 to 1.15 for eight in ten. Most bulk selenides read about 0.7, as did Ge₂Sb₂Te₅, the best-measured film, while one laboratory's films and two Te-rich glasses mostly read high. It followed the changes among bulk Ge–Ga–Se glasses, but among like tellurides it did worse than assuming none. Other temperatures are unchecked, and many such glasses soften or crystallise below 600 K.", "at_300_k_w_per_m_k": 0.258, "along_x_y_and_z_at_300_k_w_per_m_k": [0.279, 0.239, 0.254], "by_temperature_w_per_m_k": {"100 K": 0.215, "150 K": 0.239, "200 K": 0.249, "250 K": 0.254, "300 K": 0.258, "400 K": 0.261, "500 K": 0.262, "600 K": 0.263}}, "run_times": ["r²SCAN+rVV10 relaxation, perturbation theory and Allen–Feldman sums in our DFT code (100 atoms): 553 s on 16 vCPUs (AMD EPYC)."]}